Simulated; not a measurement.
{"formula": "Sc4RuZn3", "space_group": "P4/mmm", "property": "plasma frequency and Fermi velocity", "method": {"name": "r²SCAN", "program": "The DFT code and BoltzTraP2 26.3.1", "known_error": "In our tests on 28 metals, its plasma frequencies missed the measured ones by 13% in the median and were mostly too high, most of all in the magnets Fe and FeSn, at 1.7 and 2.6 times the measured."}, "notes": ["BoltzTraP2 interpolated the bands from 360 irreducible k-points. The sums over the Fermi surface are at 300 K, without spin–orbit coupling. The plasma frequency is Drude's, unscreened. All electrons are taken to have one mean free path λ, which isn't calculated. Correlations that make electrons heavier are left out."], "structure": {"cell": {"a": 3.294, "c": 13.246}, "sites": [["Sc", "2g", 0, 0, 0.1137], ["Sc", "2g", 0, 0, 0.3722], ["Ru", "1c", 0.5, 0.5, 0], ["Zn", "1d", 0.5, 0.5, 0.5], ["Zn", "2h", 0.5, 0.5, 0.2447]], "relaxed_in": "r²SCAN", "starting_structure": "a calculated one from the Alexandria database"}, "values": {"plasma_frequency_eV": 4.63, "rms_fermi_velocity_1e5_m_per_s": 4.94, "resistivity_times_mean_free_path_1e-16_ohm_m2": 11.9, "lowest_plasma_frequency_eV": 4.57, "highest_plasma_frequency_eV": 4.76, "resistivity_times_mean_free_path_along_best_axis_1e-16_ohm_m2": 11.5, "resistivity_times_mean_free_path_along_worst_axis_1e-16_ohm_m2": 12.1}, "ground_state": {"method": "r²SCAN", "program": "dft", "energy_above_hull_meV_per_atom": 2, "magnetic_order": "none"}, "notes_on_the_results": {"notes": ["The plasma frequency is 4.57 eV in the ab plane and 4.76 along c, with a root mean square of 4.63. On their own k-mesh, these sums have 0.60 states per eV and atom at the Fermi level.", "The resistivity times λ is 12.1 × 10⁻¹⁶ Ω m² in the ab plane and 11.5 along c, with a harmonic mean of 11.9."]}, "run_times": {"this_property": ["r²SCAN single point with band energies, 2 runs (8 atoms, 288 k-points): 14 s (bands at 70 k-points) and 26 s (bands at 156 k-points) on 4 vCPUs (AMD EPYC).", "r²SCAN single point with band energies, 3 runs (8 atoms, 288 k-points): from 9 s (bands at 360 k-points) to 13 s (bands at 320 k-points) on 16 vCPUs (AMD EPYC), summing to 33 s.", "BoltzTraP2, band interpolation and Boltzmann transport, 3 runs (8 atoms, 5 bands): from 7 s (70 irreducible k-points) to 7 s (360 irreducible k-points) on 4 vCPUs (AMD EPYC), summing to 21 s.", "Together these used 13 vCPU-minutes."]}}